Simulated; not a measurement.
{"formula": "RuRh8", "space_group": "I4/mmm", "property": "relaxed structure and formation energy", "method": {"name": "r²SCAN", "program": "dft", "known_error": "On alloys and other crystals with few anions or none in our tests, it missed measured formation enthalpies by 0.05 eV per atom and volumes by 1.5% on average. Its competing phases and elements may have used one too. Put on one zero, their energies agreed within 0.13 meV per atom in nine of ten, but about one magnetic run in fifty ended in another state."}, "notes": ["A learned potential took the relaxation's first steps, and DFT finished it. No distortion of lower symmetry was looked for, except any that an order of spins or orbitals brings, so the crystal may be unstable against one.", "The hull is built from a list of measured and predicted phases of these elements, in the same method. Most of those were relaxed by a learned potential and then loosely by DFT, which in a few left the potential's cell as it was.", "In our tests the cohesive energies of 22 transition metals missed by 0.4 eV per atom on average, and a compound carries its elements' errors in proportion.", "The states at the Fermi level are averaged over about 0.1 eV.", "A label such as Rh1 counts that element's sites, in the structure's order.", "The formation energy is relative to hcp Ru and fcc Rh.", "Our list of phases has no other structure of this formula, so none was compared."], "values": {"formation_energy_eV_per_atom": -0.003, "energy_above_hull_meV_per_atom": 0, "cohesive_energy_eV_per_atom": 5.54, "band_gap_eV": 0.0, "states_at_fermi_level_per_eV_per_atom": 1.03, "unenhanced_sommerfeld_coefficient_mJ_per_K2_per_mol_of_atoms": 2.42, "density_g_per_cm3": 12.46, "volume_Å3_per_atom": 13.69, "magnetic_order": "none", "dimensions_of_bonding": 3, "is_polar": false, "nearest_neighbours_Å": {"Rh–Rh": 2.64, "Ru–Rh": 2.66}, "neighbours": {"Ru": "12 Rh (8 at 2.66 and 4 at 2.67 Å) [cuboctahedron]", "Rh1": "10 Rh at 2.64 to 2.73 Å and 2 Ru at 2.66 Å [cuboctahedron]", "Rh2": "1 Ru at 2.67 Å and 11 Rh at 2.68 to 2.72 Å [cuboctahedron]"}, "shortest_distances_of_other_pairs_Å": {"Ru–Ru": 3.79}, "lowest_mixture_of_other_formulas": [{"formula": "Rh", "share_of_atoms": 0.778}, {"formula": "RuRh", "space_group": "P-3m1", "share_of_atoms": 0.222, "formation_energy_eV_per_atom": -0.008, "structure_is_from": "Alexandria"}], "energy_above_that_mixture_meV_per_atom": -1}, "structure": {"cell": {"a": 8.059, "c": 3.794}, "sites": [["Ru", "2a", 0, 0, 0], ["Rh", "8h", 0.336, 0.336, 0], ["Rh", "8i", 0.3314, 0, 0]], "relaxed_in": "r²SCAN", "before_relaxation": {"source": "a calculated one from the Alexandria database", "space_group": "I4/mmm", "cell": {"a": 8.138, "c": 3.843}, "sites": [["Ru", "2a", 0, 0, 0], ["Rh", "8h", 0.3361, 0.3361, 0], ["Rh", "8i", 0.3315, 0, 0]]}}, "notes_on_the_results": {"notes": ["The relaxed crystal is itself among the listed phases, one from Alexandria.", "No lower state came from starting with parallel or opposed spins."]}, "run_times": {"relaxation_and_ground_state": ["The learned potential PET-MAD, first guess at the structure, which DFT may not use (9 atoms): 9 s on 4 vCPUs (AMD EPYC).", "r²SCAN single point, 13 runs: from 5 s (9 atoms, 360 k-points, light settings) to 33 s (18 atoms, 160 k-points, spin-polarised, light settings) on 4 vCPUs (AMD EPYC), summing to 3.1 min.", "r²SCAN single point, 3 runs (spin-polarised, light settings): from 14 s (9 atoms, 320 k-points) to 19 s (18 atoms, 160 k-points) on 16 vCPUs (AMD EPYC), summing to 50 s.", "r²SCAN relaxation (9 atoms, 320 k-points, 5 steps): 10 s on 4 vCPUs (AMD EPYC).", "r²SCAN single point with band energies (9 atoms, 375 k-points, bands at 159 k-points): 24 s on 4 vCPUs (AMD EPYC).", "Together these used 29 vCPU-minutes."]}}